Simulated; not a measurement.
{"formula": "SrDy2S4", "space_group": "Pnma", "property": "band gap under pressure", "method": {"name": "r²SCAN, from cells of slightly less and more volume with the shape and atoms relaxed, at 0 K", "program": "our DFT code", "known_error": "In our tests of r²SCAN on nine mostly stiff crystals without moments, the gap's dE/d ln V was on average 1.0 eV from the measured one and its dE/dP 7 meV per GPa, though a soft crystal's error per GPa can be many times that; none of those tests used our PAW files with 4f in the core."}, "notes": ["With 4f held in the core, the band edges are those of the other electrons, and the real crystal may have a 4f level between them.", "The remaining notes are on the crystal's structure and ground state.", "Dy is calculated as trivalent, with its 4f electrons held in the core, so their moment and levels are left out. Its PAW file is pslibrary's, regenerated with an added f projector that was set by agreement with VASP.", "The gap in r²SCAN is usually too narrow, but the 4f levels that are left out, above all Pr's and Tb's, can really lie inside a wide gap, and make the real one narrower still."], "values": {"gap_slope_with_pressure_meV_per_GPa": -50.9, "gap_slope_with_log_volume_eV": 3.19, "least_direct_gap_slope_with_log_volume_eV": 3.19, "hydrostatic_bulk_modulus_GPa": 62.8}, "structure": {"cell": {"a": 12.018, "b": 3.986, "c": 14.331}, "sites": [["Sr", "4c", 0.2421, 0.25, 0.1619], ["Dy", "4c", 0.0674, 0.25, 0.3897], ["Dy", "4c", 0.0813, 0.25, 0.8992], ["S", "4c", 0.0859, 0.25, 0.5783], ["S", "4c", 0.2929, 0.25, 0.8259], ["S", "4c", 0.3704, 0.25, 0.5272], ["S", "4c", 0.4767, 0.25, 0.284]], "relaxed_in": "r²SCAN", "starting_structure": "a calculated one from the Materials Project"}, "ground_state": {"method": "r²SCAN", "program": "our DFT code", "energy_above_hull_meV_per_atom": 0, "band_gap_eV": 2.18, "magnetic_order_without_4f_moments": "none"}, "notes_on_the_results": {"notes": ["With 2% less and more volume (steps of 0.02 in ln V), and the shape and atoms relaxed, the pressure changes by +1.29 and −1.23 GPa, which is a bulk modulus of 62.8 GPa. Each 1% of volume changes a by 0.49%, b by 0.25% and c by 0.26%.", "The r²SCAN gap changes by −66 meV when squeezed and by +61 meV when stretched, so dE/d ln V is 3.19 eV and dE/dP is −50.9 meV per GPa.", "The gap stays direct, so the least direct gap has nearly the same slope."]}, "run_times": {"this_property": ["Our DFT code, r²SCAN relaxation in a fixed cell, 6 runs (28 atoms, 56 k-points): from 16 s (3 steps) to 61 s (5 steps) on 16 vCPUs, summing to 4.1 min.", "Our DFT code, r²SCAN single point with band energies, 3 runs (28 atoms, 12 k-points): from 20 s (bands at 14 k-points) to 24 s (bands at 21 k-points) on 16 vCPUs (Intel Xeon), summing to 65 s.", "Together these used 83 vCPU-minutes."]}}